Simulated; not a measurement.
{"formula": "YAgS2", "space_group": "I4_1md", "property": "spin–orbit splittings at the band edges", "method": {"name": "r²SCAN with spin–orbit coupling", "program": "dft", "known_error": "In our tests on 11 semiconductors with no atom heavier than tellurium, r²SCAN's split-off energies were typically 5% under the measured ones (in Carrier and Wei, arXiv:cond-mat/0403409), while its gaps are usually too narrow, and its spin splittings have had only one test against measurement (Sakano et al., arXiv:1205.3005)."}, "notes": ["The bands, and so the gap, were made self-consistent with spin–orbit coupling, with no atom moved.", "Coordinates of k are in the reciprocal axes of the conventional cell.", "The remaining notes are on the crystal's structure and ground state.", "r²SCAN puts Cu's and Ag's filled d levels too high, so such a compound's gap is typically 0.6 to 1.1 eV too narrow, and can close."], "caution": "The crystal's structure or ground state is in some doubt; see the notes after the results.", "structure": {"cell": {"a": 5.425, "c": 11.956}, "sites": [["Ag", "4a", 0, 0, 0], ["Y", "4a", 0, 0, 0.4629], ["S", "4a", 0, 0, 0.2312], ["S", "4a", 0, 0, 0.6902]], "relaxed_in": "r²SCAN", "starting_structure": "a calculated one from the Alexandria database"}, "values": {"r²SCAN_gap_without_the_coupling_eV": 1.3, "r²SCAN_gap_with_the_coupling_eV": 1.29, "valence_top_at": "zone-boundary point k = (0.5, 0.5, 0)", "conduction_bottom_at": "Γ", "valence_spin_splitting_meV": 0, "conduction_spin_splitting_meV": 0, "conduction_spin_splitting_coefficient_α_eV_Å": "under 0.05"}, "ground_state": {"method": "r²SCAN", "program": "dft", "energy_above_hull_meV_per_atom": 21, "magnetic_order": "none"}, "notes_on_the_results": {"notes": ["Without the coupling, neither edge is a threefold level that lies clear of the other bands, so no split-off energy is given.", "Spins at the valence edge: the band's two branches lie within 1 meV of each other. At the zone-boundary point k = (0.5, 0.5, 0) the level is fourfold, or nearly, so no one linear coefficient describes it. In the directions that were tried, a step of 0.004 Å⁻¹ parts the two levels nearest the gap as an α of up to 0.10 eV Å would, which doesn't count.", "Spins at the conduction edge: the band's two branches lie within 1 meV of each other. Near Γ they have no splitting that is linear in k, or one with a coefficient under 0.05 eV Å. The fit gives about 0.015, which is too small to be resolved here.", "The remaining notes are on the crystal's structure and ground state.", "The crystal's relaxation began in space group Cc with 8 atoms in the primitive cell, and ended within 0.03 Å of the higher symmetry of space group I4_1md.", "The crystal lies 21 meV per atom above another structure of this formula, one built by analogy with a form of YCuS₂, in space group Pnma."]}, "run_times": {"this_property": ["r²SCAN+SOC single point with band energies (8 atoms, 60 k-points, with a search for the band edges over many further k-points): 29 s on 16 vCPUs (Intel Xeon)."]}}